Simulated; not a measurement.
{"material": "Pbcn W₂C(101) on Pnma MoGe₂(001)", "family": "joints between two conductors", "design": {"substrate": "MoGe2", "film": "W2C", "fit": 1}, "method": "One abrupt interface between two stoichiometric slabs in vacuum, at 0 K, with the film strained to the substrate. Indices are on the axes of each space group's standard setting. Each crystal was relaxed beforehand in r²SCAN+rVV10 in VASP. The learned potential PET-MAD ranked its faces and endings, and with D3 chose the arrangement, and but for magnetic metals and some other magnets set the film's thinning and inner displacements and each slab's far face, which DFT holds as they are. r²SCAN+rVV10 in our DFT code (PAW, 480 eV, dipole correction) relaxed up to 6 Å on each side of the interface, and the same atoms of each slab alone, for up to three pairs of endings. The values are those of the pair with the highest work of separation less the cost of its two cuts, which is the potential's less what the bare slabs gain in DFT.", "check_against_measurements": {"summary": "The works were compared with published values for 30 pairs. The 6 pairs of solid elements, whose values rest on estimated surface energies, were 0.27 J/m² off (root mean square), but the 24 of a metal on a carbide, nitride or boride, mostly measured as liquid drops and then raised by 28% (the median by which the solid metals' calculated surface energies exceed their liquids' measured surface tensions), were 1.3 J/m² too high on average, and their differences hardly beat predicting none (1.15 against 1.26 J/m²). The work functions of 41 faces, nearly all of elements, were 0.31 eV off, and 0.11 eV too low on average. Works between other compounds, and the distance, are unchecked. About a fifth of the library was added after this comparison: most of its magnets, ordered alloys and semimetals, every crystal of over 24 atoms, and those with Pr, Nd or a noble gas.", "properties": {"work of separation": {"bar": "missed, with an error in a change of 1.18 J/m², against a bar of 0.45 and 1.44 for predicting no change", "least_change_taken_as_resolved": "1.45 J/m²"}, "contact potential": {"bar": "missed, with an error in a change of 0.41 eV, against a bar of 0.30 and 0.82 for predicting no change", "least_change_taken_as_resolved": "0.45 eV"}}}, "warnings": ["Nothing tests how far the two crystals would react in time, or whether this interface could be grown. Other faces, endings or oxygen contents can give very different values."], "substrate": {"formula": "MoGe2", "space_group": "Pnma", "lattice_lengths_A": [6.334, 3.451, 8.56], "face": "(001)", "cells_in_the_ending": 1, "outer_planes_before_relaxing": "Ge, Mo at 0.3 Å, Mo at 1.7 Å, Ge at 2.0 Å", "on_the_relaxed_bare_face": "each element's outermost atom lies at a depth of 0.0 Å for Ge and 0.2 Å for Mo", "bare_work_function_eV": 4.28}, "film": {"formula": "W2C", "space_group": "Pbcn", "lattice_lengths_A": [4.705, 6.063, 5.194], "face": "(101)", "cells_in_the_ending": 1, "outer_planes_before_relaxing": "W, W₂ at 1.2 Å, WC₂ at 1.5 Å, W at 1.7 Å (the cut goes through a plane of W₂, and leaves it partly filled, with W)", "on_the_relaxed_bare_face": "each element's outermost atom lies at a depth of 0.0 Å for W and 0.7 Å for C", "note": "The lattice lengths are the unstrained crystal's, and the bare levels the strained film's.", "bare_work_function_eV": 4.29}, "fit": "1 cell of W₂C(101) on 2 of MoGe₂(001), with [010] along [100], in 43.7 Å² and 78 atoms; the film is strained by +4.5% and −1.5% in the plane and −1.1% along its normal", "values": {"work_of_separation_J_per_m2": 4.4, "shortest_distance_across_A": 2.51, "contact_potential_eV": 0.02}, "standard_errors": {"work_of_separation_J_per_m2": 0.1, "contact_potential_eV": 0.09, "shortest_distance_across_A": 0.2}, "definitions": {"work_of_separation_J_per_m2": "The energy to part the interface into two relaxed slabs, with the film still strained.", "shortest_distance_across_A": "The shortest distance between an atom of the substrate and one of the film.", "contact_potential_eV": "The film's work function less the substrate's, on the bare faces that join.", "standard_errors": "Rough allowances for tied endings, a field in a slab, charge in r²SCAN's bands or a semimetal's gap on the k-mesh. They aren't statistical, and leave out the method's own error."}, "search": ["the learned potential PET-MAD, with D3's dispersion, relaxed 96 placings of 6 pairs of endings, and has a work of separation of 4.51 J/m² for this one", "MoGe₂ ends, before relaxing and in one cell of its face, in Ge, Mo at 0.3 Å, Mo at 1.7 Å, Ge at 2.0 Å", "W₂C ends, before relaxing and in one cell of its face, in W, W₂ at 1.2 Å, WC₂ at 1.5 Å, W at 1.7 Å (the cut goes through a plane of W₂, and leaves it partly filled, with W)"], "other_endings": ["in the same DFT with W₂C ending in W₂, WC₂ at 0.4 Å, W at 0.6 Å, W₂ at 1.8 Å, which ranks 0.12 J/m² behind: contact potential +0.19 eV and work of separation 4.20 J/m², with a bare work function of 4.47 eV for W₂C and C–Mo nearest across (its joined cell's furthest atom, of W, moved 0.48 Å)", "in the same DFT with W₂C ending in WC₂, W₂ at 0.5 Å, W₂ at 1.7 Å, WC₂ at 2.1 Å (the cut goes through a plane of W₂C₂, and leaves it partly filled, with WC₂), which ranks 0.49 J/m² behind: contact potential +0.32 eV and work of separation 3.94 J/m², with a bare work function of 4.59 eV for W₂C and C–Mo nearest across (its joined cell's furthest atom, of W, moved 0.33 Å)", "another pair of endings ties with the first, in this ranking or in the potential's alone, so its values could have come first"], "bonding": "shortest distance across 2.51 Å (W–Mo, the film's atom first); contacts within 1.17 times their covalent radii and 0.7 Å of both atoms' shortest: W–Mo 13.7 per nm² at 2.51–2.96 Å, W–Ge 13.7 per nm² at 2.53–2.76 Å", "structure": {"cell_A": [[0.0, 6.334, 0.0], [-6.903, 0.0, 0.0], [0.0, 0.0, 38.4]], "symbols": "Ge Ge Ge Mo Mo Ge Ge Ge Ge Mo Mo Ge Ge Ge Ge Mo Mo Ge Ge Ge Ge Mo Mo Ge Ge Ge Ge Mo Mo Ge Ge Ge Ge Mo Mo Ge W C C W W W W C C W W W W C C W W W W C C W W W W C C W W W W C C W W W W C C W W W", "substrate_atoms": 36, "positions_from_the_learned_potential_A": [[-2.58, 5.47, 6.9], [-0.85, 0.85, 7.65], [-2.59, 2.87, 8.69], [-0.86, 4.8, 8.91], [-0.86, 1.59, 10.2], [-2.59, 5.93, 10.53], [-0.86, 4.04, 11.34], [-2.59, 2.31, 12.04], [-0.86, 0.4, 12.82], [-2.59, 4.75, 13.16], [-2.58, 1.58, 14.5], [-0.87, 3.58, 14.83], [-2.59, 5.45, 15.62], [-0.88, 0.86, 16.33], [-2.6, 2.76, 17.21], [-0.84, 4.77, 17.46], [-0.86, 1.63, 18.81], [-2.53, 6.08, 18.87], [-6.03, 5.47, 6.9], [-4.31, 0.85, 7.65], [-6.04, 2.87, 8.69], [-4.31, 4.8, 8.91], [-4.31, 1.59, 10.2], [-6.04, 5.93, 10.53], [-4.31, 4.04, 11.34], [-6.04, 2.31, 12.04], [-4.31, 0.4, 12.82], [-6.04, 4.75, 13.16], [-6.05, 1.59, 14.51], [-4.31, 3.57, 14.84], [-6.04, 5.48, 15.63], [-4.29, 0.84, 16.27], [-6.07, 2.77, 17.06], [-4.34, 4.77, 17.49], [-4.41, 1.54, 18.69], [-6.11, 6.07, 19.07], [-5.59, 2.39, 31.27], [-0.19, 3.75, 31.5], [-3.58, 2.23, 31.33], [-1.61, 2.33, 30.92], [-1.37, 5.23, 30.81], [-3.6, 3.97, 29.94], [-3.69, 0.69, 29.85], [-5.07, 5.48, 29.73], [-1.61, 0.7, 29.63], [-6.42, 0.74, 29.4], [-6.42, 3.93, 29.37], [-1.77, 5.48, 28.19], [-1.77, 2.3, 28.17], [-3.18, 3.89, 27.91], [-6.61, 2.28, 27.9], [-4.55, 2.26, 27.62], [-4.58, 5.45, 27.58], [-6.73, 3.87, 26.47], [-6.76, 0.71, 26.45], [-1.26, 5.43, 26.17], [-4.69, 0.73, 26.17], [-2.63, 0.7, 25.88], [-2.67, 3.87, 25.87], [-4.82, 5.44, 24.78], [-4.85, 2.28, 24.71], [-6.25, 3.89, 24.47], [-2.78, 2.28, 24.44], [-0.72, 2.28, 24.18], [-0.77, 5.47, 24.1], [-2.89, 3.96, 23.08], [-2.9, 0.7, 22.98], [-4.34, 5.48, 22.75], [-0.87, 0.67, 22.6], [-5.7, 0.78, 22.53], [-5.76, 3.88, 22.46], [-1.01, 5.42, 21.06], [-1.0, 2.41, 21.37], [-2.43, 3.94, 20.97], [-5.83, 2.13, 21.02], [-3.75, 2.34, 20.96], [-4.04, 5.28, 20.7], [-5.98, 3.62, 19.65]], "relaxed_positions_A": [[-2.58, 5.47, 6.9], [-0.85, 0.85, 7.65], [-2.59, 2.87, 8.69], [-0.86, 4.8, 8.91], [-0.86, 1.59, 10.2], [-2.59, 5.93, 10.53], [-0.86, 4.04, 11.34], [-2.59, 2.31, 12.04], [-0.86, 0.4, 12.82], [-2.59, 4.75, 13.16], [-2.58, 1.59, 14.5], [-0.87, 3.57, 14.83], [-2.57, 5.43, 15.64], [-0.89, 0.85, 16.33], [-2.6, 2.77, 17.15], [-0.82, 4.75, 17.5], [-0.83, 1.68, 18.78], [-2.52, 6.11, 18.92], [-6.03, 5.47, 6.9], [-4.31, 0.85, 7.65], [-6.04, 2.87, 8.69], [-4.31, 4.8, 8.91], [-4.31, 1.59, 10.2], [-6.04, 5.93, 10.53], [-4.31, 4.04, 11.34], [-6.04, 2.31, 12.04], [-4.31, 0.4, 12.82], [-6.04, 4.75, 13.16], [-6.05, 1.59, 14.51], [-4.3, 3.57, 14.82], [-6.04, 5.47, 15.65], [-4.28, 0.82, 16.26], [-6.04, 2.77, 16.99], [-4.34, 4.77, 17.51], [-4.38, 1.58, 18.64], [-6.09, 6.1, 19.12], [-5.59, 2.39, 31.31], [-0.18, 3.75, 31.55], [-3.57, 2.23, 31.37], [-1.6, 2.34, 30.96], [-1.36, 5.24, 30.86], [-3.59, 3.98, 29.99], [-3.68, 0.69, 29.89], [-5.06, 5.48, 29.77], [-1.6, 0.7, 29.68], [-6.41, 0.74, 29.45], [-6.42, 3.93, 29.41], [-1.76, 5.49, 28.24], [-1.76, 2.3, 28.21], [-3.18, 3.89, 27.95], [-6.6, 2.29, 27.95], [-4.54, 2.26, 27.67], [-4.57, 5.46, 27.62], [-6.73, 3.87, 26.52], [-6.75, 0.71, 26.5], [-1.25, 5.44, 26.22], [-4.68, 0.73, 26.22], [-2.63, 0.7, 25.93], [-2.66, 3.87, 25.91], [-4.82, 5.42, 24.83], [-4.85, 2.31, 24.79], [-6.28, 3.9, 24.51], [-2.79, 2.27, 24.48], [-0.73, 2.26, 24.22], [-0.8, 5.48, 24.14], [-2.9, 3.97, 23.1], [-2.93, 0.73, 23.03], [-4.35, 5.49, 22.8], [-0.9, 0.67, 22.63], [-5.72, 0.8, 22.56], [-5.81, 3.93, 22.5], [-1.0, 5.4, 21.08], [-1.06, 2.4, 21.41], [-2.47, 3.94, 20.99], [-5.88, 2.23, 21.15], [-3.83, 2.34, 20.96], [-4.09, 5.29, 20.73], [-6.04, 3.57, 19.62]], "largest_force_eV_per_A": 0.068}, "run_times": ["structure search with the learned potential PET-MAD and D3 (78 atoms): 260 s on 16 vCPUs (AMD EPYC).", "r²SCAN+rVV10 relaxation of a slab in our DFT code, 7 runs (36 to 78 atoms): 43 to 278 s each on 16 vCPUs (AMD EPYC, Intel Xeon).", "r²SCAN+rVV10 single point of a slab in our DFT code, 7 runs (36 to 78 atoms): 34 to 235 s each on 16 vCPUs (AMD EPYC, Intel Xeon)."]}